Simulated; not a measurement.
{"formula": "Hf4Zr2In3C3", "space_group": "C2/c", "property": "Bader charges", "method": {"name": "r²SCAN, with Bader's analysis of the density", "program": "our DFT code", "known_error": "In our tests on over 100 crystals, our DFT code's and VASP's mean charges of an element differed by 0.01 e in the median, and by about 0.3 e at most, in perchlorates, where our DFT code's match a calculation with all the electrons."}, "notes": ["A Bader charge is not an oxidation state: in a salt it's usually smaller, and in an alloy it also counts how the atoms share the space.", "Our own script averages the atoms' charges, and gives any maximum of the density on a bond between two like atoms of a non-metal or metalloid to those atoms.", "Electrons between the atoms, as in an electride, count as an atom's unless the density has a maximum there.", "The values leave out spin–orbit coupling."], "values": {"mean_charges_e": {"Hf": 1.62, "Zr": 1.6, "In": -0.94, "C": -2.29}, "mean_basin_volumes_Å3": {"Hf": 14.4, "Zr": 14.3, "In": 28.2, "C": 14.5}}, "structure": {"cell": {"a": 9.991, "b": 5.768, "c": 15.24, "beta": 102.62}, "sites": [["Hf", "8f", 0.1104, 0.0848, 0.0814], ["Hf", "8f", 0.2236, 0.0825, 0.4186], ["Zr", "8f", 0.0545, 0.4174, 0.9158], ["In", "4e", 0, 0.9239, 0.25], ["In", "8f", 0.1703, 0.4132, 0.2503], ["C", "4c", 0.25, 0.25, 0], ["C", "8f", 0.0844, 0.2467, 0.5]], "relaxed_in": "r²SCAN", "starting_structure": "a calculated one from the Open Quantum Materials Database"}, "ground_state": {"method": "r²SCAN", "program": "our DFT code", "energy_above_hull_meV_per_atom": 0, "magnetic_order": "none"}, "run_times": {"this_property": ["Our DFT code, r²SCAN single point with Bader charges (24 atoms, 225 k-points): 46 s on 16 vCPUs (Intel Xeon)."]}}